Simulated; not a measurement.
{"material": "amorphous Sc₀.₉Ti₀.₁O₁.₅₅ on GaN", "family": "amorphous insulators on GaN and silicon carbide", "design": {"channel": "GaN", "host": "Sc", "guest": "Ti", "share": 0.1, "nitrogen": 0}, "what": "one periodic stack of amorphous Sc₀.₉Ti₀.₁O₁.₅₅ and GaN(0001), with two interfaces", "formula": "Ga120Sc40Ti4H18N120O77", "method": "Quenched from the melt with the learned potential PET-MAD, and partly relaxed in r²SCAN with the channel's inner planes held. The barriers use this stack's line-up, HSE06 edges for the channel, and dielectric-dependent PBE0 edges for the vibrating glass. The channel is two mirrored halves, whose backs are capped with hydrogen and face each other across a gap.", "check_against_measurements": {"summary": "Barriers for holes were compared with 18 photoemission values from three groups, mostly of simple oxides on GaN. A change of insulator within one group's values was 0.63 eV off, against 1.03 eV for predicting no change, but among the metal oxides alone it was hardly better than predicting no change. Barriers for electrons failed the same check (1.6 eV off, no better than no change), and oxynitrides, the interface's own dipole and the other properties are unchecked.", "properties": {"barrier for holes": {"bar": "missed, with an error in a change of 0.63 eV, where 0.5 was allowed and predicting no change gives 1.03", "least_change_taken_as_resolved": "0.65 eV"}}, "failed": {"barrier for electrons": "an error in a change of 1.63 eV, against a bar of 0.50 and 1.60 for predicting no change"}}, "known_limit": "Against 12 measured cases on GaN and SiC, ten of this method's conduction edges were within about 0.8 eV, as often high as low. MgO's was about 3 eV too low, and that of an oxide of Al and Ti 1.5 eV too high. So a change in the barrier for electrons between insulators was no better than predicting none.", "caveats": ["By our own rule, a cell is partly crystallised if its cations' strongest Bragg peak is over half a perfect crystal's. Glassy ones have 0.15 to 0.4 of it, and some lie between.", "The hybrid's gaps of these glasses can miss those of real films by about 2 eV either way. Silica's is 9.9 eV against a measured 8.9 (Afanas'ev and Stesmans, 2000), and MgO's barriers on GaN are 2.3 eV for holes and 0.1 for electrons, against a measured 1.2 and 2.8 (Supardan and colleagues, 2019)."], "quench_ps": 13.8, "partly_crystallised": false, "strongest_bragg_peak_of_the_cations": 0.279, "barriers_ev": {"electrons": 1.776, "holes": 0.942}, "r2scan_gap_at_one_k_point_ev": 2.348, "largest_force_left_ev_angstrom": 0.378, "structure_from_learned_potential": {"lattice_angstrom": [[9.567, 5.524, 0.0], [-9.567, 5.524, 0.0], [0.0, 0.0, 46.915]], "sites_fractional": [["Ga", 0.001, 0.4978, 0.5966], ["Ga", 0.1658, 0.8297, 0.5969], ["Ga", 0.0029, 0.9991, 0.5974], ["Ga", 0.1677, 0.3283, 0.5984], ["Ga", 0.3348, 0.6625, 0.6], ["Ga", 0.3328, 0.159, 0.5998], ["Ga", 0.4973, 0.4927, 0.5968], ["Ga", 0.6663, 0.8302, 0.5963], ["Ga", 0.4995, 0.9958, 0.6003], ["Ga", 0.6658, 0.326, 0.5989], ["Ga", 0.8384, 0.6624, 0.5961], ["Ga", 0.8321, 0.1612, 0.5982], ["N", 0.1691, 0.6635, 0.5845], ["N", 0.3344, 0.9954, 0.585], ["N", 0.171, 0.1651, 0.5842], ["N", 0.3322, 0.4965, 0.5843], ["N", 0.4987, 0.8302, 0.5847], ["N", 0.4988, 0.3261, 0.5846], ["N", 0.668, 0.6618, 0.5845], ["N", 0.834, 0.9972, 0.5839], ["N", 0.6656, 0.1596, 0.5847], ["N", 0.832, 0.4924, 0.5839], ["N", 0.0009, 0.8318, 0.5835], ["N", 0.9998, 0.3292, 0.585], ["Ga", 0.1678, 0.6664, 0.5428], ["Ga", 0.3343, 0.0002, 0.5432], ["Ga", 0.168, 0.1669, 0.5429], ["Ga", 0.3329, 0.4999, 0.5429], ["Ga", 0.4992, 0.8332, 0.5431], ["Ga", 0.4996, 0.3317, 0.543], ["Ga", 0.6667, 0.666, 0.5426], ["Ga", 0.8336, 0.0001, 0.5425], ["Ga", 0.6662, 0.1654, 0.5432], ["Ga", 0.8326, 0.4982, 0.5424], ["Ga", 0.0003, 0.8337, 0.5422], ["Ga", 0.0, 0.3324, 0.5429], ["N", 0.0, 0.5, 0.529], ["N", 0.1667, 0.8333, 0.529], ["N", 0.0, 0.0, 0.529], ["N", 0.1667, 0.3333, 0.529], ["N", 0.3333, 0.6667, 0.529], ["N", 0.3333, 0.1667, 0.529], ["N", 0.5, 0.5, 0.529], ["N", 0.6667, 0.8333, 0.529], ["N", 0.5, 0.0, 0.529], ["N", 0.6667, 0.3333, 0.529], ["N", 0.8333, 0.6667, 0.529], ["N", 0.8333, 0.1667, 0.529], ["Ga", 0.0, 0.5, 0.4873], ["Ga", 0.1667, 0.8333, 0.4873], ["Ga", 0.0, 0.0, 0.4873], ["Ga", 0.1667, 0.3333, 0.4873], ["Ga", 0.3333, 0.6667, 0.4873], ["Ga", 0.3333, 0.1667, 0.4873], ["Ga", 0.5, 0.5, 0.4873], ["Ga", 0.6667, 0.8333, 0.4873], ["Ga", 0.5, 0.0, 0.4873], ["Ga", 0.6667, 0.3333, 0.4873], ["Ga", 0.8333, 0.6667, 0.4873], ["Ga", 0.8333, 0.1667, 0.4873], ["N", 0.1667, 0.6667, 0.4737], ["N", 0.3333, 1.0, 0.4737], ["N", 0.1667, 0.1667, 0.4737], ["N", 0.3333, 0.5, 0.4737], ["N", 0.5, 0.8333, 0.4737], ["N", 0.5, 0.3333, 0.4737], ["N", 0.6667, 0.6667, 0.4737], ["N", 0.8333, 1.0, 0.4737], ["N", 0.6667, 0.1667, 0.4737], ["N", 0.8333, 0.5, 0.4737], ["N", 0.0, 0.8333, 0.4737], ["N", 1.0, 0.3333, 0.4737], ["Ga", 0.1667, 0.6667, 0.432], ["Ga", 0.3333, 1.0, 0.432], ["Ga", 0.1667, 0.1667, 0.432], ["Ga", 0.3333, 0.5, 0.432], ["Ga", 0.5, 0.8333, 0.432], ["Ga", 0.5, 0.3333, 0.432], ["Ga", 0.6667, 0.6667, 0.432], ["Ga", 0.8333, 1.0, 0.432], ["Ga", 0.6667, 0.1667, 0.432], ["Ga", 0.8333, 0.5, 0.432], ["Ga", 0.0, 0.8333, 0.432], ["Ga", 1.0, 0.3333, 0.432], ["N", 0.0, 0.5, 0.4183], ["N", 0.1667, 0.8333, 0.4183], ["N", 0.0, 0.0, 0.4183], ["N", 0.1667, 0.3333, 0.4183], ["N", 0.3333, 0.6667, 0.4183], ["N", 0.3333, 0.1667, 0.4183], ["N", 0.5, 0.5, 0.4183], ["N", 0.6667, 0.8333, 0.4183], ["N", 0.5, 0.0, 0.4183], ["N", 0.6667, 0.3333, 0.4183], ["N", 0.8333, 0.6667, 0.4183], ["N", 0.8333, 0.1667, 0.4183], ["Ga", 0.0, 0.5, 0.3766], ["Ga", 0.1667, 0.8333, 0.3766], ["Ga", 0.0, 0.0, 0.3766], ["Ga", 0.1667, 0.3333, 0.3766], ["Ga", 0.3333, 0.6667, 0.3766], ["Ga", 0.3333, 0.1667, 0.3766], ["Ga", 0.5, 0.5, 0.3766], ["Ga", 0.6667, 0.8333, 0.3766], ["Ga", 0.5, 0.0, 0.3766], ["Ga", 0.6667, 0.3333, 0.3766], ["Ga", 0.8333, 0.6667, 0.3766], ["Ga", 0.8333, 0.1667, 0.3766], ["N", 0.1667, 0.6667, 0.363], ["N", 0.3333, 1.0, 0.363], ["N", 0.1667, 0.1667, 0.363], ["N", 0.3333, 0.5, 0.363], ["N", 0.5, 0.8333, 0.363], ["N", 0.5, 0.3333, 0.363], ["N", 0.6667, 0.6667, 0.363], ["N", 0.8333, 1.0, 0.363], ["N", 0.6667, 0.1667, 0.363], ["N", 0.8333, 0.5, 0.363], ["N", 0.0, 0.8333, 0.363], ["N", 1.0, 0.3333, 0.363], ["H", 0.3333, 1.0, 0.3412], ["H", 0.1667, 0.1667, 0.3412], ["H", 0.3333, 0.5, 0.3412], ["H", 0.5, 0.8333, 0.3412], ["H", 0.6667, 0.6667, 0.3412], ["H", 0.6667, 0.1667, 0.3412], ["H", 0.8333, 0.5, 0.3412], ["H", 0.0, 0.8333, 0.3412], ["H", 1.0, 0.3333, 0.3412], ["Ga", 0.9995, 0.5003, 0.9981], ["Ga", 0.1733, 0.837, 0.9986], ["Ga", 0.0082, 0.0053, 0.9981], ["Ga", 0.1676, 0.3382, 0.9981], ["Ga", 0.3327, 0.6687, 0.9994], ["Ga", 0.3378, 0.1691, 0.0036], ["Ga", 0.4981, 0.502, 0.0025], ["Ga", 0.6666, 0.8329, 0.9979], ["Ga", 0.5027, 0.0014, 0.9996], ["Ga", 0.6659, 0.334, 0.9997], ["Ga", 0.8348, 0.6678, 0.0073], ["Ga", 0.837, 0.1695, 0.9991], ["N", 0.164, 0.6674, 0.013], ["N", 0.3365, 0.9999, 0.0147], ["N", 0.1687, 0.1717, 0.0137], ["N", 0.3307, 0.5021, 0.0139], ["N", 0.5019, 0.8328, 0.0135], ["N", 0.5045, 0.3383, 0.0152], ["N", 0.6687, 0.67, 0.0141], ["N", 0.8368, 0.9994, 0.0119], ["N", 0.6698, 0.1694, 0.0131], ["N", 0.8341, 0.5003, 0.0137], ["N", 0.0041, 0.8366, 0.0124], ["N", 0.0003, 0.3356, 0.0134], ["Ga", 0.1663, 0.6666, 0.0546], ["Ga", 0.3342, 0.9993, 0.0557], ["Ga", 0.1664, 0.1681, 0.0552], ["Ga", 0.3316, 0.4999, 0.0553], ["Ga", 0.5001, 0.833, 0.0549], ["Ga", 0.5012, 0.3341, 0.0562], ["Ga", 0.6655, 0.6678, 0.0562], ["Ga", 0.8337, 0.9999, 0.0543], ["Ga", 0.6671, 0.1665, 0.0549], ["Ga", 0.8338, 0.4979, 0.0559], ["Ga", 0.0031, 0.8363, 0.0556], ["Ga", 0.0003, 0.3336, 0.0548], ["N", 0.0, 0.5, 0.069], ["N", 0.1667, 0.8333, 0.069], ["N", 0.0, 0.0, 0.069], ["N", 0.1667, 0.3333, 0.069], ["N", 0.3333, 0.6667, 0.069], ["N", 0.3333, 0.1667, 0.069], ["N", 0.5, 0.5, 0.069], ["N", 0.6667, 0.8333, 0.069], ["N", 0.5, 0.0, 0.069], ["N", 0.6667, 0.3333, 0.069], ["N", 0.8333, 0.6667, 0.069], ["N", 0.8333, 0.1667, 0.069], ["Ga", 0.0, 0.5, 0.1107], ["Ga", 0.1667, 0.8333, 0.1107], ["Ga", 0.0, 0.0, 0.1107], ["Ga", 0.1667, 0.3333, 0.1107], ["Ga", 0.3333, 0.6667, 0.1107], ["Ga", 0.3333, 0.1667, 0.1107], ["Ga", 0.5, 0.5, 0.1107], ["Ga", 0.6667, 0.8333, 0.1107], ["Ga", 0.5, 0.0, 0.1107], ["Ga", 0.6667, 0.3333, 0.1107], ["Ga", 0.8333, 0.6667, 0.1107], ["Ga", 0.8333, 0.1667, 0.1107], ["N", 0.1667, 0.6667, 0.1244], ["N", 0.3333, 1.0, 0.1244], ["N", 0.1667, 0.1667, 0.1244], ["N", 0.3333, 0.5, 0.1244], ["N", 0.5, 0.8333, 0.1244], ["N", 0.5, 0.3333, 0.1244], ["N", 0.6667, 0.6667, 0.1244], ["N", 0.8333, 1.0, 0.1244], ["N", 0.6667, 0.1667, 0.1244], ["N", 0.8333, 0.5, 0.1244], ["N", 0.0, 0.8333, 0.1244], ["N", 1.0, 0.3333, 0.1244], ["Ga", 0.1667, 0.6667, 0.1661], ["Ga", 0.3333, 1.0, 0.1661], ["Ga", 0.1667, 0.1667, 0.1661], ["Ga", 0.3333, 0.5, 0.1661], ["Ga", 0.5, 0.8333, 0.1661], ["Ga", 0.5, 0.3333, 0.1661], ["Ga", 0.6667, 0.6667, 0.1661], ["Ga", 0.8333, 1.0, 0.1661], ["Ga", 0.6667, 0.1667, 0.1661], ["Ga", 0.8333, 0.5, 0.1661], ["Ga", 0.0, 0.8333, 0.1661], ["Ga", 1.0, 0.3333, 0.1661], ["N", 0.0, 0.5, 0.1797], ["N", 0.1667, 0.8333, 0.1797], ["N", 0.0, 0.0, 0.1797], ["N", 0.1667, 0.3333, 0.1797], ["N", 0.3333, 0.6667, 0.1797], ["N", 0.3333, 0.1667, 0.1797], ["N", 0.5, 0.5, 0.1797], ["N", 0.6667, 0.8333, 0.1797], ["N", 0.5, 0.0, 0.1797], ["N", 0.6667, 0.3333, 0.1797], ["N", 0.8333, 0.6667, 0.1797], ["N", 0.8333, 0.1667, 0.1797], ["Ga", 0.0, 0.5, 0.2214], ["Ga", 0.1667, 0.8333, 0.2214], ["Ga", 0.0, 0.0, 0.2214], ["Ga", 0.1667, 0.3333, 0.2214], ["Ga", 0.3333, 0.6667, 0.2214], ["Ga", 0.3333, 0.1667, 0.2214], ["Ga", 0.5, 0.5, 0.2214], ["Ga", 0.6667, 0.8333, 0.2214], ["Ga", 0.5, 0.0, 0.2214], ["Ga", 0.6667, 0.3333, 0.2214], ["Ga", 0.8333, 0.6667, 0.2214], ["Ga", 0.8333, 0.1667, 0.2214], ["N", 0.1667, 0.6667, 0.2351], ["N", 0.3333, 1.0, 0.2351], ["N", 0.1667, 0.1667, 0.2351], ["N", 0.3333, 0.5, 0.2351], ["N", 0.5, 0.8333, 0.2351], ["N", 0.5, 0.3333, 0.2351], ["N", 0.6667, 0.6667, 0.2351], ["N", 0.8333, 1.0, 0.2351], ["N", 0.6667, 0.1667, 0.2351], ["N", 0.8333, 0.5, 0.2351], ["N", 0.0, 0.8333, 0.2351], ["N", 1.0, 0.3333, 0.2351], ["H", 0.3333, 1.0, 0.2568], ["H", 0.1667, 0.1667, 0.2568], ["H", 0.3333, 0.5, 0.2568], ["H", 0.5, 0.8333, 0.2568], ["H", 0.6667, 0.6667, 0.2568], ["H", 0.6667, 0.1667, 0.2568], ["H", 0.8333, 0.5, 0.2568], ["H", 0.0, 0.8333, 0.2568], ["H", 1.0, 0.3333, 0.2568], ["Sc", 0.1479, 0.5133, 0.9349], ["Sc", 0.6712, 0.2774, 0.8285], ["O", 0.4898, 0.5217, 0.7451], ["O", 0.2358, 0.5153, 0.7951], ["Sc", 0.0105, 0.1617, 0.9388], ["Sc", 0.2848, 0.923, 0.6682], ["O", 0.3311, 0.5411, 0.915], ["O", 0.8284, 0.8021, 0.6793], ["O", 0.3352, 0.2305, 0.9133], ["Sc", 0.4926, 0.3167, 0.6605], ["O", 0.0534, 0.0293, 0.9587], ["Sc", 0.5005, 0.3546, 0.9429], ["O", 0.3323, 0.3187, 0.6802], ["O", 0.8392, 0.0071, 0.9101], ["O", 0.5183, 0.6579, 0.6836], ["Ti", 0.0933, 0.0467, 0.8344], ["O", 0.1555, 0.7129, 0.6851], ["O", 0.5813, 0.7012, 0.8832], ["Sc", 0.6532, 0.5411, 0.8754], ["O", 0.5311, 0.1612, 0.8576], ["Sc", 0.3216, 0.4206, 0.8259], ["O", 0.9294, 0.4567, 0.7459], ["O", 0.7779, 0.4732, 0.9004], ["O", 0.5531, 0.4975, 0.9123], ["O", 0.1926, 0.2126, 0.8175], ["O", 0.9899, 0.0831, 0.6906], ["O", 0.3194, 0.9199, 0.761], ["O", 0.354, 0.6596, 0.639], ["O", 0.671, 0.8247, 0.636], ["Sc", 0.3457, 0.8419, 0.9371], ["O", 0.1655, 0.9807, 0.6883], ["O", 0.5096, 0.8572, 0.9117], ["O", 0.0057, 0.507, 0.6373], ["O", 0.6468, 0.5002, 0.6827], ["Sc", 0.883, 0.1784, 0.8216], ["O", 0.4822, 0.5329, 0.8005], ["O", 0.6349, 0.3228, 0.7882], ["O", 0.852, 0.6508, 0.6356], ["O", 0.3123, 0.6694, 0.9604], ["Sc", 0.5264, 0.6486, 0.9321], ["O", 0.666, 0.3502, 0.9604], ["O", 0.0503, 0.6513, 0.7878], ["Sc", 0.3747, 0.1659, 0.8761], ["O", 0.2091, 0.6918, 0.9057], ["O", 0.494, 0.5073, 0.9638], ["Sc", 0.2053, 0.8252, 0.8755], ["O", 0.8085, 0.7361, 0.8579], ["O", 0.0377, 0.675, 0.8545], ["Ti", 0.0872, 0.5095, 0.777], ["O", 0.1456, 0.8118, 0.6362], ["Sc", 0.998, 0.3375, 0.6583], ["Sc", 0.894, 0.621, 0.7557], ["Sc", 0.5477, 0.0111, 0.8796], ["O", 0.7055, 0.1616, 0.909], ["O", 0.907, 0.5794, 0.6918], ["Sc", 0.5056, 0.8215, 0.6631], ["O", 0.1914, 0.0105, 0.8616], ["O", 0.9808, 0.4898, 0.959], ["O", 0.6848, 0.9864, 0.6831], ["O", 0.8343, 0.1606, 0.6386], ["Sc", 0.2923, 0.3753, 0.8924], ["O", 0.3634, 0.1794, 0.9653], ["O", 0.3313, 0.9864, 0.9062], ["Sc", 0.6845, 0.6569, 0.6535], ["O", 0.493, 0.7901, 0.746], ["O", 0.7087, 0.4941, 0.7354], ["Sc", 0.6302, 0.6307, 0.7158], ["Ti", 0.7352, 0.4162, 0.7013], ["O", 0.7331, 0.1168, 0.7424], ["O", 0.3762, 0.8413, 0.8599], ["O", 0.3285, 0.1395, 0.6396], ["O", 0.1487, 0.4472, 0.6863], ["O", 0.9734, 0.393, 0.9055], ["Sc", 0.1667, 0.1401, 0.6656], ["Sc", 0.7634, 0.88, 0.8742], ["O", 0.6572, 0.8178, 0.9585], ["Sc", 0.8092, 0.36, 0.9315], ["Sc", 0.0579, 0.5261, 0.7091], ["Sc", 0.3288, 0.4857, 0.6646], ["O", 0.8421, 0.1617, 0.9594], ["O", 0.9418, 0.0558, 0.8469], ["Sc", 0.3343, 0.8101, 0.7312], ["O", 0.5812, 0.2434, 0.6912], ["O", 0.849, 0.3295, 0.6865], ["Sc", 0.404, 0.6064, 0.7674], ["O", 0.787, 0.6284, 0.7884], ["O", 0.2013, 0.8705, 0.9599], ["Sc", 0.9697, 0.9065, 0.7095], ["O", 0.0426, 0.8964, 0.811], ["O", 0.7088, 0.0184, 0.8607], ["O", 0.026, 0.8159, 0.7435], ["O", 0.6459, 0.2948, 0.6373], ["Sc", 0.6701, 0.1584, 0.6651], ["O", 0.7676, 0.8245, 0.7311], ["O", 0.4184, 0.8943, 0.6937], ["Sc", 0.8838, 0.1887, 0.8859], ["Sc", 0.5983, 0.4768, 0.7772], ["Sc", 0.9189, 0.4866, 0.8724], ["Sc", 0.6729, 0.9398, 0.7262], ["Sc", 0.676, 0.9964, 0.9379], ["O", 0.4996, 0.4856, 0.6363], ["Sc", 0.844, 0.9825, 0.6601], ["O", 0.2777, 0.4974, 0.8595], ["O", 0.1455, 0.3436, 0.9589], ["O", 0.0101, 0.0209, 0.6357], ["Sc", 0.7688, 0.2594, 0.7685], ["Ti", 0.0077, 0.6553, 0.6568], ["O", 0.2064, 0.5959, 0.7433], ["Sc", 0.8948, 0.6823, 0.8272], ["O", 0.0885, 0.236, 0.8996], ["O", 0.5132, 0.988, 0.961], ["O", 0.7603, 0.4786, 0.8433], ["O", 0.4947, 0.9839, 0.6402], ["Sc", 0.1463, 0.8647, 0.778], ["O", 0.424, 0.3606, 0.86], ["O", 0.9632, 0.3283, 0.7893], ["O", 0.8727, 0.3031, 0.8504], ["Sc", 0.3796, 0.6816, 0.8806], ["O", 0.7116, 0.1447, 0.8053], ["O", 0.1628, 0.3294, 0.638], ["Sc", 0.2311, 0.0447, 0.939]]}, "structure_after_r2scan": {"lattice_angstrom": [[9.567, 5.524, 0.0], [-9.567, 5.524, 0.0], [0.0, 0.0, 46.915]], "sites_fractional": [["Ga", 0.0007, 0.4993, 0.5969], ["Ga", 0.1651, 0.8317, 0.5963], ["Ga", 0.0022, 0.0009, 0.5973], ["Ga", 0.1667, 0.3306, 0.599], ["Ga", 0.3349, 0.6651, 0.6002], ["Ga", 0.3327, 0.1614, 0.5997], ["Ga", 0.4966, 0.4947, 0.597], ["Ga", 0.6656, 0.8328, 0.5966], ["Ga", 0.4988, 0.9973, 0.6002], ["Ga", 0.6649, 0.3277, 0.5989], ["Ga", 0.8372, 0.664, 0.5959], ["Ga", 0.8321, 0.1641, 0.5985], ["N", 0.1687, 0.665, 0.5846], ["N", 0.3342, 0.9977, 0.5849], ["N", 0.1706, 0.1675, 0.5845], ["N", 0.3315, 0.4983, 0.5847], ["N", 0.4982, 0.8319, 0.5848], ["N", 0.4984, 0.3284, 0.5846], ["N", 0.6671, 0.664, 0.5847], ["N", 0.8334, 0.9996, 0.5841], ["N", 0.6652, 0.1615, 0.5849], ["N", 0.832, 0.4941, 0.584], ["N", 0.9997, 0.8335, 0.5833], ["N", 0.9996, 0.3312, 0.5851], ["Ga", 0.1677, 0.6665, 0.5429], ["Ga", 0.3344, 0.0006, 0.5431], ["Ga", 0.1681, 0.1675, 0.5431], ["Ga", 0.3326, 0.5, 0.5431], ["Ga", 0.499, 0.8334, 0.5432], ["Ga", 0.4995, 0.3321, 0.5431], ["Ga", 0.6665, 0.6663, 0.5427], ["Ga", 0.8335, 0.0004, 0.5427], ["Ga", 0.6662, 0.1655, 0.5433], ["Ga", 0.8327, 0.4984, 0.5425], ["Ga", 0.0001, 0.834, 0.5421], ["Ga", 0.0, 0.3327, 0.5431], ["N", 0.0, 0.5, 0.529], ["N", 0.1667, 0.8333, 0.529], ["N", 0.0, 0.0, 0.529], ["N", 0.1667, 0.3333, 0.529], ["N", 0.3333, 0.6667, 0.529], ["N", 0.3333, 0.1667, 0.529], ["N", 0.5, 0.5, 0.529], ["N", 0.6667, 0.8333, 0.529], ["N", 0.5, 0.0, 0.529], ["N", 0.6667, 0.3333, 0.529], ["N", 0.8333, 0.6667, 0.529], ["N", 0.8333, 0.1667, 0.529], ["Ga", 0.0, 0.5, 0.4873], ["Ga", 0.1667, 0.8333, 0.4873], ["Ga", 0.0, 0.0, 0.4873], ["Ga", 0.1667, 0.3333, 0.4873], ["Ga", 0.3333, 0.6667, 0.4873], ["Ga", 0.3333, 0.1667, 0.4873], ["Ga", 0.5, 0.5, 0.4873], ["Ga", 0.6667, 0.8333, 0.4873], ["Ga", 0.5, 0.0, 0.4873], ["Ga", 0.6667, 0.3333, 0.4873], ["Ga", 0.8333, 0.6667, 0.4873], ["Ga", 0.8333, 0.1667, 0.4873], ["N", 0.1667, 0.6667, 0.4737], ["N", 0.3333, 1.0, 0.4737], ["N", 0.1667, 0.1667, 0.4737], ["N", 0.3333, 0.5, 0.4737], ["N", 0.5, 0.8333, 0.4737], ["N", 0.5, 0.3333, 0.4737], ["N", 0.6667, 0.6667, 0.4737], ["N", 0.8333, 1.0, 0.4737], ["N", 0.6667, 0.1667, 0.4737], ["N", 0.8333, 0.5, 0.4737], ["N", 0.0, 0.8333, 0.4737], ["N", 1.0, 0.3333, 0.4737], ["Ga", 0.1667, 0.6667, 0.432], ["Ga", 0.3333, 1.0, 0.432], ["Ga", 0.1667, 0.1667, 0.432], ["Ga", 0.3333, 0.5, 0.432], ["Ga", 0.5, 0.8333, 0.432], ["Ga", 0.5, 0.3333, 0.432], ["Ga", 0.6667, 0.6667, 0.432], ["Ga", 0.8333, 1.0, 0.432], ["Ga", 0.6667, 0.1667, 0.432], ["Ga", 0.8333, 0.5, 0.432], ["Ga", 0.0, 0.8333, 0.432], ["Ga", 1.0, 0.3333, 0.432], ["N", 0.0, 0.5, 0.4183], ["N", 0.1667, 0.8333, 0.4183], ["N", 0.0, 0.0, 0.4183], ["N", 0.1667, 0.3333, 0.4183], ["N", 0.3333, 0.6667, 0.4183], ["N", 0.3333, 0.1667, 0.4183], ["N", 0.5, 0.5, 0.4183], ["N", 0.6667, 0.8333, 0.4183], ["N", 0.5, 0.0, 0.4183], ["N", 0.6667, 0.3333, 0.4183], ["N", 0.8333, 0.6667, 0.4183], ["N", 0.8333, 0.1667, 0.4183], ["Ga", 0.0, 0.5, 0.3766], ["Ga", 0.1667, 0.8333, 0.3766], ["Ga", 0.0, 0.0, 0.3766], ["Ga", 0.1667, 0.3333, 0.3766], ["Ga", 0.3333, 0.6667, 0.3766], ["Ga", 0.3333, 0.1667, 0.3766], ["Ga", 0.5, 0.5, 0.3766], ["Ga", 0.6667, 0.8333, 0.3766], ["Ga", 0.5, 0.0, 0.3766], ["Ga", 0.6667, 0.3333, 0.3766], ["Ga", 0.8333, 0.6667, 0.3766], ["Ga", 0.8333, 0.1667, 0.3766], ["N", 0.1667, 0.6667, 0.363], ["N", 0.3333, 1.0, 0.363], ["N", 0.1667, 0.1667, 0.363], ["N", 0.3333, 0.5, 0.363], ["N", 0.5, 0.8333, 0.363], ["N", 0.5, 0.3333, 0.363], ["N", 0.6667, 0.6667, 0.363], ["N", 0.8333, 1.0, 0.363], ["N", 0.6667, 0.1667, 0.363], ["N", 0.8333, 0.5, 0.363], ["N", 0.0, 0.8333, 0.363], ["N", 1.0, 0.3333, 0.363], ["H", 0.3333, 1.0, 0.3412], ["H", 0.1667, 0.1667, 0.3412], ["H", 0.3333, 0.5, 0.3412], ["H", 0.5, 0.8333, 0.3412], ["H", 0.6667, 0.6667, 0.3412], ["H", 0.6667, 0.1667, 0.3412], ["H", 0.8333, 0.5, 0.3412], ["H", 0.0, 0.8333, 0.3412], ["H", 1.0, 0.3333, 0.3412], ["Ga", 0.0021, 0.5035, 0.9986], ["Ga", 0.1743, 0.8395, 0.9984], ["Ga", 0.0084, 0.0079, 0.9981], ["Ga", 0.169, 0.3416, 0.9985], ["Ga", 0.3338, 0.6721, 0.9993], ["Ga", 0.3382, 0.1714, 0.0031], ["Ga", 0.5004, 0.5042, 0.0012], ["Ga", 0.6676, 0.8359, 0.9979], ["Ga", 0.5036, 0.0041, 0.9998], ["Ga", 0.6663, 0.3365, 0.9992], ["Ga", 0.8357, 0.6698, 0.0068], ["Ga", 0.8385, 0.1725, 0.9999], ["N", 0.1659, 0.6708, 0.0133], ["N", 0.3372, 0.0027, 0.0146], ["N", 0.1697, 0.1741, 0.0136], ["N", 0.3344, 0.5057, 0.0135], ["N", 0.503, 0.8355, 0.0136], ["N", 0.5051, 0.3406, 0.0149], ["N", 0.6694, 0.6719, 0.0138], ["N", 0.8377, 0.0017, 0.0122], ["N", 0.6707, 0.1725, 0.0132], ["N", 0.8348, 0.5022, 0.0136], ["N", 0.0049, 0.8389, 0.0123], ["N", 0.0024, 0.3388, 0.0139], ["Ga", 0.1666, 0.6671, 0.0547], ["Ga", 0.3343, 0.9997, 0.0555], ["Ga", 0.1667, 0.1684, 0.0551], ["Ga", 0.3323, 0.5005, 0.055], ["Ga", 0.5001, 0.8333, 0.0548], ["Ga", 0.5012, 0.3344, 0.0558], ["Ga", 0.6653, 0.6678, 0.0559], ["Ga", 0.8338, 1.0, 0.0543], ["Ga", 0.6671, 0.1671, 0.0548], ["Ga", 0.8337, 0.4981, 0.0557], ["Ga", 0.0032, 0.8365, 0.0554], ["Ga", 0.0006, 0.334, 0.055], ["N", 0.0, 0.5, 0.069], ["N", 0.1667, 0.8333, 0.069], ["N", 0.0, 0.0, 0.069], ["N", 0.1667, 0.3333, 0.069], ["N", 0.3333, 0.6667, 0.069], ["N", 0.3333, 0.1667, 0.069], ["N", 0.5, 0.5, 0.069], ["N", 0.6667, 0.8333, 0.069], ["N", 0.5, 0.0, 0.069], ["N", 0.6667, 0.3333, 0.069], ["N", 0.8333, 0.6667, 0.069], ["N", 0.8333, 0.1667, 0.069], ["Ga", 0.0, 0.5, 0.1107], ["Ga", 0.1667, 0.8333, 0.1107], ["Ga", 0.0, 0.0, 0.1107], ["Ga", 0.1667, 0.3333, 0.1107], ["Ga", 0.3333, 0.6667, 0.1107], ["Ga", 0.3333, 0.1667, 0.1107], ["Ga", 0.5, 0.5, 0.1107], ["Ga", 0.6667, 0.8333, 0.1107], ["Ga", 0.5, 0.0, 0.1107], ["Ga", 0.6667, 0.3333, 0.1107], ["Ga", 0.8333, 0.6667, 0.1107], ["Ga", 0.8333, 0.1667, 0.1107], ["N", 0.1667, 0.6667, 0.1244], ["N", 0.3333, 1.0, 0.1244], ["N", 0.1667, 0.1667, 0.1244], ["N", 0.3333, 0.5, 0.1244], ["N", 0.5, 0.8333, 0.1244], ["N", 0.5, 0.3333, 0.1244], ["N", 0.6667, 0.6667, 0.1244], ["N", 0.8333, 1.0, 0.1244], ["N", 0.6667, 0.1667, 0.1244], ["N", 0.8333, 0.5, 0.1244], ["N", 0.0, 0.8333, 0.1244], ["N", 1.0, 0.3333, 0.1244], ["Ga", 0.1667, 0.6667, 0.1661], ["Ga", 0.3333, 1.0, 0.1661], ["Ga", 0.1667, 0.1667, 0.1661], ["Ga", 0.3333, 0.5, 0.1661], ["Ga", 0.5, 0.8333, 0.1661], ["Ga", 0.5, 0.3333, 0.1661], ["Ga", 0.6667, 0.6667, 0.1661], ["Ga", 0.8333, 1.0, 0.1661], ["Ga", 0.6667, 0.1667, 0.1661], ["Ga", 0.8333, 0.5, 0.1661], ["Ga", 0.0, 0.8333, 0.1661], ["Ga", 1.0, 0.3333, 0.1661], ["N", 0.0, 0.5, 0.1797], ["N", 0.1667, 0.8333, 0.1797], ["N", 0.0, 0.0, 0.1797], ["N", 0.1667, 0.3333, 0.1797], ["N", 0.3333, 0.6667, 0.1797], ["N", 0.3333, 0.1667, 0.1797], ["N", 0.5, 0.5, 0.1797], ["N", 0.6667, 0.8333, 0.1797], ["N", 0.5, 0.0, 0.1797], ["N", 0.6667, 0.3333, 0.1797], ["N", 0.8333, 0.6667, 0.1797], ["N", 0.8333, 0.1667, 0.1797], ["Ga", 0.0, 0.5, 0.2214], ["Ga", 0.1667, 0.8333, 0.2214], ["Ga", 0.0, 0.0, 0.2214], ["Ga", 0.1667, 0.3333, 0.2214], ["Ga", 0.3333, 0.6667, 0.2214], ["Ga", 0.3333, 0.1667, 0.2214], ["Ga", 0.5, 0.5, 0.2214], ["Ga", 0.6667, 0.8333, 0.2214], ["Ga", 0.5, 0.0, 0.2214], ["Ga", 0.6667, 0.3333, 0.2214], ["Ga", 0.8333, 0.6667, 0.2214], ["Ga", 0.8333, 0.1667, 0.2214], ["N", 0.1667, 0.6667, 0.2351], ["N", 0.3333, 1.0, 0.2351], ["N", 0.1667, 0.1667, 0.2351], ["N", 0.3333, 0.5, 0.2351], ["N", 0.5, 0.8333, 0.2351], ["N", 0.5, 0.3333, 0.2351], ["N", 0.6667, 0.6667, 0.2351], ["N", 0.8333, 1.0, 0.2351], ["N", 0.6667, 0.1667, 0.2351], ["N", 0.8333, 0.5, 0.2351], ["N", 0.0, 0.8333, 0.2351], ["N", 1.0, 0.3333, 0.2351], ["H", 0.3333, 1.0, 0.2568], ["H", 0.1667, 0.1667, 0.2568], ["H", 0.3333, 0.5, 0.2568], ["H", 0.5, 0.8333, 0.2568], ["H", 0.6667, 0.6667, 0.2568], ["H", 0.6667, 0.1667, 0.2568], ["H", 0.8333, 0.5, 0.2568], ["H", 0.0, 0.8333, 0.2568], ["H", 1.0, 0.3333, 0.2568], ["Sc", 0.1566, 0.5197, 0.9345], ["Sc", 0.6983, 0.2947, 0.8303], ["O", 0.5108, 0.5526, 0.7468], ["O", 0.2644, 0.5605, 0.7947], ["Sc", 0.0159, 0.1722, 0.9393], ["Sc", 0.2845, 0.9327, 0.6671], ["O", 0.3441, 0.5561, 0.9152], ["O", 0.8274, 0.8084, 0.6791], ["O", 0.323, 0.228, 0.913], ["Sc", 0.4926, 0.3245, 0.6609], ["O", 0.054, 0.0343, 0.959], ["Sc", 0.4976, 0.3526, 0.9411], ["O", 0.3321, 0.3272, 0.6803], ["O", 0.8505, 0.026, 0.9118], ["O", 0.5192, 0.6649, 0.684], ["Ti", 0.104, 0.0777, 0.8351], ["O", 0.1577, 0.7286, 0.6825], ["O", 0.6119, 0.7207, 0.8888], ["Sc", 0.6965, 0.5758, 0.879], ["O", 0.549, 0.1876, 0.8593], ["Sc", 0.3167, 0.4347, 0.8246], ["O", 0.9572, 0.4912, 0.7468], ["O", 0.8118, 0.5195, 0.9035], ["O", 0.5366, 0.4769, 0.9071], ["O", 0.1444, 0.2379, 0.8145], ["O", 0.9879, 0.0938, 0.69], ["O", 0.3323, 0.9629, 0.7628], ["O", 0.3555, 0.6663, 0.6392], ["O", 0.6692, 0.8312, 0.6363], ["Sc", 0.349, 0.8497, 0.9371], ["O", 0.1668, 0.9932, 0.6872], ["O", 0.5161, 0.8718, 0.9122], ["O", 0.004, 0.51, 0.6375], ["O", 0.6498, 0.5092, 0.6828], ["Sc", 0.9387, 0.2266, 0.8212], ["O", 0.4921, 0.5397, 0.8021], ["O", 0.6625, 0.3452, 0.7904], ["O", 0.8482, 0.6547, 0.6353], ["O", 0.3125, 0.6774, 0.9606], ["Sc", 0.5386, 0.6553, 0.9311], ["O", 0.6663, 0.3559, 0.96], ["O", 0.0653, 0.6895, 0.7884], ["Sc", 0.3756, 0.1719, 0.8759], ["O", 0.2179, 0.7014, 0.9046], ["O", 0.5074, 0.5122, 0.9624], ["Sc", 0.2185, 0.8403, 0.8744], ["O", 0.8333, 0.7638, 0.8587], ["O", 0.0538, 0.6925, 0.8529], ["Ti", 0.1132, 0.5563, 0.777], ["O", 0.1424, 0.8191, 0.6352], ["Sc", 0.9954, 0.343, 0.6602], ["Sc", 0.9043, 0.6429, 0.7556], ["Sc", 0.5569, 0.0312, 0.8811], ["O", 0.7144, 0.1804, 0.9108], ["O", 0.9128, 0.5867, 0.6915], ["Sc", 0.5039, 0.8284, 0.6644], ["O", 0.199, 0.0187, 0.8593], ["O", 0.9884, 0.498, 0.9597], ["O", 0.6846, 0.994, 0.6839], ["O", 0.8336, 0.1668, 0.6388], ["Sc", 0.2998, 0.3858, 0.8915], ["O", 0.3634, 0.1831, 0.9648], ["O", 0.3344, 0.9937, 0.9063], ["Sc", 0.6828, 0.6632, 0.6533], ["O", 0.5239, 0.8324, 0.749], ["O", 0.7194, 0.5052, 0.7358], ["Sc", 0.6423, 0.6474, 0.7153], ["Ti", 0.7376, 0.4232, 0.701], ["O", 0.7641, 0.1495, 0.7428], ["O", 0.3927, 0.8597, 0.8603], ["O", 0.3286, 0.147, 0.6396], ["O", 0.1508, 0.4615, 0.6872], ["O", 0.9807, 0.4107, 0.9064], ["Sc", 0.1661, 0.1505, 0.6646], ["Sc", 0.7818, 0.9033, 0.8757], ["O", 0.6593, 0.8242, 0.9587], ["Sc", 0.8208, 0.3811, 0.9324], ["Sc", 0.0839, 0.5643, 0.7097], ["Sc", 0.3291, 0.4948, 0.665], ["O", 0.8481, 0.1675, 0.9607], ["O", 0.9559, 0.0782, 0.8511], ["Sc", 0.3676, 0.8565, 0.7349], ["O", 0.5789, 0.2512, 0.6915], ["O", 0.8399, 0.3308, 0.6858], ["Sc", 0.44, 0.6464, 0.7705], ["O", 0.7969, 0.6462, 0.7889], ["O", 0.2016, 0.8747, 0.9598], ["Sc", 0.9759, 0.9179, 0.7081], ["O", 0.0483, 0.931, 0.8106], ["O", 0.715, 0.032, 0.8638], ["O", 0.0356, 0.8357, 0.7425], ["O", 0.6427, 0.2995, 0.6372], ["Sc", 0.6658, 0.1638, 0.6652], ["O", 0.7819, 0.8393, 0.7314], ["O", 0.417, 0.9074, 0.6941], ["Sc", 0.8911, 0.2064, 0.8867], ["Sc", 0.6106, 0.4889, 0.778], ["Sc", 0.9419, 0.5123, 0.8733], ["Sc", 0.703, 0.9694, 0.7274], ["Sc", 0.6818, 0.0074, 0.9386], ["O", 0.4991, 0.4916, 0.6364], ["Sc", 0.8415, 0.9898, 0.6596], ["O", 0.3017, 0.5248, 0.8593], ["O", 0.1526, 0.3538, 0.9596], ["O", 0.0076, 0.0261, 0.6355], ["Sc", 0.7986, 0.2898, 0.77], ["Ti", 0.0055, 0.6609, 0.6557], ["O", 0.2312, 0.6463, 0.7432], ["Sc", 0.9111, 0.7055, 0.827], ["O", 0.0957, 0.2622, 0.9011], ["O", 0.5159, 0.995, 0.9613], ["O", 0.7766, 0.5005, 0.8461], ["O", 0.4923, 0.9873, 0.6402], ["Sc", 0.1529, 0.8986, 0.7773], ["O", 0.3604, 0.3199, 0.855], ["O", 0.9938, 0.3805, 0.7911], ["O", 0.8956, 0.3283, 0.8517], ["Sc", 0.3952, 0.7018, 0.8818], ["O", 0.7563, 0.1747, 0.8062], ["O", 0.1606, 0.3351, 0.6387], ["Sc", 0.2286, 0.0475, 0.9387]]}, "definitions": "The barrier for holes is the channel's valence edge less the insulator's, and that for electrons is the insulator's conduction edge less the channel's. By our own rule, the glass's valence edge passes over one filled level for every 20 anions, which in oxides usually puts it 0.2 to 0.7 eV under the highest, and with nitrogen can put it further. Its conduction edge passes over up to as many empty levels that are spread over fewer than ten atoms.", "run_times": ["r²SCAN and HSE06 on the channel's crystal (4 atoms): 11 s on 16 vCPUs (Intel Xeon).", "melt, quench and vibrations of the glass with PET-MAD, 6 runs (107 atoms): 843 to 2,579 s each on 4 vCPUs (AMD EPYC, Intel Xeon).", "r²SCAN relaxation of the glass in the DFT code, 6 runs (107 atoms): 112 to 382 s each on 16 vCPUs (AMD EPYC, Intel Xeon).", "levels of the glass in the DFT code, once with HSE06 and twice with dielectric-dependent PBE0, 6 runs (107 atoms): 259 to 452 s each on 16 vCPUs (AMD EPYC, Intel Xeon).", "melt and quench of the insulator on the channel with PET-MAD, 10 runs (289 atoms): 601 to 1,512 s each on 16 vCPUs (AMD EPYC, Intel Xeon).", "r²SCAN relaxation of the stack in the DFT code, 10 runs (379 atoms): 376 to 1,057 s each on 16 vCPUs (AMD EPYC, Intel Xeon)."]}